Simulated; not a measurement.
{"series": "Core levels after adsorption of aromatic rings on α-cristobalite SiO₂(101) with 4.9 single silanols per nm²", "what_changes": "the ring", "about": "These values are gathered from the members' own records, and the series may have further members that aren't given here. A pair of members is compared in the methods that have both. The methods disagree on it if two put it in opposite orders, each by more than any stated margin, and it's otherwise too close to tell if one is within that margin. Signs are counted likewise. A percentage is null where the mean size is within the margin. Agreement between methods doesn't show that they're right.", "quantities": [{"quantity": "N 1s binding energy from the clean face's vacuum level, in eV", "methods_and_checks": ["Plane-wave PAW DFT in VASP 6.6.1, as the difference of total energies with and without a core hole, corrected on a surface for the hole's periodic images. Each functional takes the same structure, which r²SCAN+rVV10 in our DFT code relaxed, mostly from a learned potential's proposal. Each element's binding energies are tied to one measured line, so the functionals' agreement on their size shows little, and it's their changes between members that test them. The runs have a frozen core, and on our test molecules r²SCAN's 2p shifts of Al, Si, P and S were on average 6 to 7% larger than all-electron PySCF's, by up to 0.6 eV, and some metals' were off by as large a share or more. A small shift whose initial- and final-state parts nearly cancel can be off by a larger one. A member with unlike atoms of an element gives the sort that its note names. Unless the quantity names an element, that atom can be of another element from one member to the next, as the one that binds comes first. Outside metals each face has its own zero, its vacuum level, so a change of binding energy between faces includes that of their potentials, and spectra wouldn't show it as it stands. Members can differ in their site and coverage, and their own records have the known errors."], "members": [{"member": "pyridine", "note": "1s of N in pyridine (which has no bond to the surface), bonded to 2 C; its sort is unchecked against measurements", "r²SCAN": 405.05, "HSE06": 405.09, "PBEsol": 405.13}, {"member": "pyrrole", "note": "1s of N in pyrrole (which has no bond to the surface), bonded to H and 2 C; its sort is unchecked against measurements", "r²SCAN": 405.7, "HSE06": 405.74, "PBEsol": 405.73}, {"member": "imidazole", "note": "1s of N in imidazole (which has no bond to the surface), bonded to 2 C; its sort is unchecked against measurements", "r²SCAN": 404.59, "HSE06": 404.63, "PBEsol": 404.67}, {"member": "triazole", "note": "1s of N in triazole (which has no bond to the surface), bonded to H, C and N; its sort is unchecked against measurements", "r²SCAN": 407.58, "HSE06": 407.62, "PBEsol": 407.59}, {"member": "benzotriazole", "note": "1s of N in benzotriazole (which has no bond to the surface), bonded to 2 N; its sort is unchecked against measurements", "r²SCAN": 406.34, "HSE06": 406.46, "PBEsol": 406.39}], "agreement": {"margin": 0.1, "all methods": {"on_each_member's_sign": {"agree": 5, "disagree": 0}, "on_each_pair's_order": {"agree": 10, "disagree": 0}}, "HSE06 against r²SCAN": {"on_each_member's_sign": {"agree": 5, "disagree": 0}, "on_each_pair's_order": {"agree": 10, "disagree": 0}, "mean_difference": 0.056, "mean_absolute_difference_as_percent_of_the_mean_size": 0.0, "mean_absolute_difference_in_changes_between_members_as_percent_of_their_mean_size": 2.2}, "PBEsol against r²SCAN": {"on_each_member's_sign": {"agree": 5, "disagree": 0}, "on_each_pair's_order": {"agree": 10, "disagree": 0}, "mean_difference": 0.05, "mean_absolute_difference_as_percent_of_the_mean_size": 0.0, "mean_absolute_difference_in_changes_between_members_as_percent_of_their_mean_size": 2.6}}}, {"quantity": "shift of the named atom's line from the free molecule's, in eV", "methods_and_checks": ["Plane-wave PAW DFT in VASP 6.6.1, as the difference of total energies with and without a core hole, corrected on a surface for the hole's periodic images. Each functional takes the same structure, which r²SCAN+rVV10 in our DFT code relaxed, mostly from a learned potential's proposal. Each element's binding energies are tied to one measured line, so the functionals' agreement on their size shows little, and it's their changes between members that test them. The runs have a frozen core, and on our test molecules r²SCAN's 2p shifts of Al, Si, P and S were on average 6 to 7% larger than all-electron PySCF's, by up to 0.6 eV, and some metals' were off by as large a share or more. A small shift whose initial- and final-state parts nearly cancel can be off by a larger one. A member with unlike atoms of an element gives the sort that its note names. Unless the quantity names an element, that atom can be of another element from one member to the next, as the one that binds comes first. Outside metals each face has its own zero, its vacuum level, so a change of binding energy between faces includes that of their potentials, and spectra wouldn't show it as it stands. Members can differ in their site and coverage, and their own records have the known errors."], "members": [{"member": "pyridine", "note": "1s of N in pyridine (which has no bond to the surface), bonded to 2 C; counted from free pyridine's N bonded to 2 C; its sort is unchecked against measurements", "r²SCAN": 0.47, "HSE06": 0.47, "PBEsol": 0.44}, {"member": "pyrrole", "note": "1s of N in pyrrole (which has no bond to the surface), bonded to H and 2 C; counted from free pyrrole's N bonded to H and 2 C; its sort is unchecked against measurements", "r²SCAN": -0.47, "HSE06": -0.45, "PBEsol": -0.51}, {"member": "imidazole", "note": "1s of N in imidazole (which has no bond to the surface), bonded to 2 C; counted from free imidazole's N bonded to 2 C; its sort is unchecked against measurements", "r²SCAN": 0.26, "HSE06": 0.25, "PBEsol": 0.22}, {"member": "triazole", "note": "1s of N in triazole (which has no bond to the surface), bonded to H, C and N; counted from free triazole's N bonded to H, C and N; its sort is unchecked against measurements", "r²SCAN": -0.06, "HSE06": -0.06, "PBEsol": -0.11}, {"member": "benzotriazole", "note": "1s of N in benzotriazole (which has no bond to the surface), bonded to 2 N; counted from free benzotriazole's N bonded to 2 N; its sort is unchecked against measurements", "r²SCAN": 0.18, "HSE06": 0.16, "PBEsol": 0.16}], "agreement": {"margin": 0.1, "all methods": {"on_each_member's_sign": {"agree": 4, "disagree": 0, "too_close_to_tell": 1}, "on_each_pair's_order": {"agree": 9, "disagree": 0, "too_close_to_tell": 1}}, "HSE06 against r²SCAN": {"on_each_member's_sign": {"agree": 4, "disagree": 0, "too_close_to_tell": 1}, "on_each_pair's_order": {"agree": 9, "disagree": 0, "too_close_to_tell": 1}, "mean_difference": -0.002, "mean_absolute_difference_as_percent_of_the_mean_size": 3.5, "mean_absolute_difference_in_changes_between_members_as_percent_of_their_mean_size": 4.1}, "PBEsol against r²SCAN": {"on_each_member's_sign": {"agree": 4, "disagree": 0, "too_close_to_tell": 1}, "on_each_pair's_order": {"agree": 9, "disagree": 0, "too_close_to_tell": 1}, "mean_difference": -0.036, "mean_absolute_difference_as_percent_of_the_mean_size": 12.5, "mean_absolute_difference_in_changes_between_members_as_percent_of_their_mean_size": 3.2}}}, {"quantity": "C 1s binding energy from the clean face's vacuum level, in eV", "methods_and_checks": ["Plane-wave PAW DFT in VASP 6.6.1, as the difference of total energies with and without a core hole, corrected on a surface for the hole's periodic images. Each functional takes the same structure, which r²SCAN+rVV10 in our DFT code relaxed, mostly from a learned potential's proposal. Each element's binding energies are tied to one measured line, so the functionals' agreement on their size shows little, and it's their changes between members that test them. The runs have a frozen core, and on our test molecules r²SCAN's 2p shifts of Al, Si, P and S were on average 6 to 7% larger than all-electron PySCF's, by up to 0.6 eV, and some metals' were off by as large a share or more. A small shift whose initial- and final-state parts nearly cancel can be off by a larger one. A member with unlike atoms of an element gives the sort that its note names. Unless the quantity names an element, that atom can be of another element from one member to the next, as the one that binds comes first. Outside metals each face has its own zero, its vacuum level, so a change of binding energy between faces includes that of their potentials, and spectra wouldn't show it as it stands. Members can differ in their site and coverage, and their own records have the known errors."], "members": [{"member": "pyridine", "note": "1s of C in pyridine (which has no bond to the surface), bonded to H, N and C; its sort is unchecked against measurements", "r²SCAN": 291.45, "HSE06": 291.5, "PBEsol": 291.45}, {"member": "pyrrole", "note": "1s of C in pyrrole (which has no bond to the surface), bonded to H, N and C; its sort is unchecked against measurements", "r²SCAN": 290.63, "HSE06": 290.68, "PBEsol": 290.68}, {"member": "imidazole", "note": "1s of C in imidazole (which has no bond to the surface), bonded to H and 2 N; its sort is unchecked against measurements", "r²SCAN": 291.83, "HSE06": 291.91, "PBEsol": 291.81}, {"member": "triazole", "note": "1s of C in triazole (which has no bond to the surface), bonded to H and 2 N; the mean of 1 at 292.54 and 1 at 292.97 in r²SCAN; its sort is unchecked against measurements", "r²SCAN": 292.75, "HSE06": 292.86, "PBEsol": 292.72}, {"member": "benzotriazole", "note": "1s of C in benzotriazole (which has no bond to the surface), bonded to N and 2 C; the mean of 1 at 291.35 and 1 at 291.77 in r²SCAN; its sort is unchecked against measurements", "r²SCAN": 291.56, "HSE06": 291.63, "PBEsol": 291.62}], "agreement": {"margin": 0.1, "all methods": {"on_each_member's_sign": {"agree": 5, "disagree": 0}, "on_each_pair's_order": {"agree": 10, "disagree": 0}}, "HSE06 against r²SCAN": {"on_each_member's_sign": {"agree": 5, "disagree": 0}, "on_each_pair's_order": {"agree": 10, "disagree": 0}, "mean_difference": 0.072, "mean_absolute_difference_as_percent_of_the_mean_size": 0.0, "mean_absolute_difference_in_changes_between_members_as_percent_of_their_mean_size": 3.2}, "PBEsol against r²SCAN": {"on_each_member's_sign": {"agree": 5, "disagree": 0}, "on_each_pair's_order": {"agree": 10, "disagree": 0}, "mean_difference": 0.012, "mean_absolute_difference_as_percent_of_the_mean_size": 0.0, "mean_absolute_difference_in_changes_between_members_as_percent_of_their_mean_size": 5.4}}}]}